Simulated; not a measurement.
{"formula": "Hf2TiInC", "space_group": "P4/mmm", "property": "magnetic moments under pressure", "method": {"name": "r²SCAN, from cells of slightly less and more volume with the shape and atoms relaxed, at 0 K", "program": "dft", "known_error": "In our tests of r²SCAN on three strongly magnetic metals, the net moment's fall with pressure was within 12% of the measured one in two of them, but three times too small in YFe₂, and in 29 crystals whose d ln m/d ln V was 1 or more, another meta-GGA found no magnetic order in half, and typically differed by a factor of two in the rest."}, "notes": ["The values leave out spin–orbit coupling.", "The remaining notes are on the crystal's structure and ground state.", "r²SCAN can give a metal moments that are too large, or that the real one lacks, and can choose the wrong order."], "caution": "The crystal's structure or ground state is in some doubt; see the notes after the results.", "values": {"log_moment_slope_with_log_volume": 2.82, "hydrostatic_bulk_modulus_GPa": 150}, "structure": {"cell": {"a": 4.513, "c": 4.236}, "sites": [["Hf", "2e", 0, 0.5, 0.5], ["Ti", "1a", 0, 0, 0], ["In", "1c", 0.5, 0.5, 0], ["C", "1b", 0, 0, 0.5]], "relaxed_in": "r²SCAN", "starting_structure": "a calculated one from the Alexandria database"}, "ground_state": {"method": "r²SCAN", "program": "dft", "energy_above_hull_meV_per_atom": 71, "magnetic_order": "antiferromagnetic", "kind_of_order_is_decided_in_this_method": false}, "notes_on_the_results": {"notes": ["With 2% less and more volume (steps of 0.02 in ln V), and the shape and atoms relaxed, in the same magnetic order, the pressure changes by +3.12 and −2.87 GPa, which is a bulk modulus of 150 GPa. Each 1% of volume changes a by 0.33% and c by 0.34%.", "The integral of the spin density's size, which is 0.16 μB per atom, changes by −5.50% when squeezed and by +5.76% when stretched, so d ln m/d ln V is 2.82.", "The remaining notes are on the crystal's structure and ground state.", "The magnetic order is undecided, since the lowest states are too close to rank with confidence."]}, "run_times": {"this_property": ["r²SCAN relaxation in a fixed cell, 5 runs (10 atoms, 504 k-points, spin-polarised, 1 step): 19 to 26 s each on 16 vCPUs (Intel Xeon), summing to 2.0 min."]}}